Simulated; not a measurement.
{"material": "amorphous SiO₂/largely crystalline HfO₂ with an oxide layer of 75% Ag and 25% Sr", "family": "dipole layers between amorphous silica and largely crystalline hafnia", "design": {"dopant": "Ag", "codopant": "Sr", "share": 25}, "added_cations_1e14_per_cm2": {"Ag": 5.44, "Sr": 1.81}, "method": "Learned potentials made this structure. NEP89 quenched the two films, and PET-MAD relaxed them, and then, with every mass set to 25 u, melted the middle of the stack at 5000 K, held it at 3200 K for 4.5 ps, cooled it to 1400 K in 9 ps and then to 100 K, and relaxed it. r²SCAN at 500 eV (PAW, Γ point, dipole correction) then relaxed it for up to 12 steps, towards 0.12 eV/Å. Atoms tagged 0 stayed where the potentials put them, and those tagged 2 moved as one body. The undoped stacks' and crystalline oxides' values were calculated beforehand in the DFT code, with the same PAW files. A threshold shift is the vacuum step of a blank, which is the same stack with a layer of HfO₂, less this stack's.", "check_against_measurements": "This method missed its check: for six elements, differences between mean shifts were 0.32 V off, where 0.25 was allowed and predicting no change gives 0.44. That supports a large change's direction, and not its size. The other quantities are unchecked. No measured shift was compared for Ag. Measured with Sr alone, in other stacks: the most negative of five caps of unknown dose (Kirsch et al., Applied Physics Letters, 2008), whose shifts were 0.25 to 0.6 V in size (Sivasubramani et al., VLSI Symposium 2007).", "limits": "There is no silicon channel, gate metal or fixed charge, and the layer was put at the interface by hand. The potentials have no explicit long-range electrostatics. PET-MAD's energies favour large dipoles more than r²SCAN's do, so it probably exaggerates differences between layers. The slab's free faces can set its gap. The melt's height is fixed by an assumed volume for each oxide, which the added thickness mostly repeats.", "note": "This is one small glass. Its step scatters from glass to glass by 0.6 to 1.2 V, depending on the layer, so only the mean of many is a prediction. A state's shares are as the DFT code divides it among the atoms, and another division would give other shares.", "zero_of_the_shifts": "The blank only adds HfO₂ to HfO₂, which should shift nothing, yet its vacuum step lies 0.26 ± 0.05 V from that of the stack with no layer, for an unknown cause. So the zero of these shifts is unsure by about that much, and those from the blank were mostly more negative than the measured ones.", "threshold_shift_of_all_cells_V": {"mean": -1.051, "standard_error": 0.075, "cells": 123, "mean_from_the_stack_with_no_layer": -0.787}, "r2SCAN": {"vacuum_step_hafnia_less_silica_eV": 0.274, "slab_gap_eV": 3.024, "highest_filled_state_shares": {"O": 0.44, "Si": 0.01, "Hf": 0.02, "Sr": 0.0, "Ag": 0.53}, "lowest_empty_state_shares": {"O": 0.5, "Si": 0.07, "Hf": 0.03, "Sr": 0.0, "Ag": 0.4}, "threshold_shift_V": -1.662, "largest_force_left_eV_per_angstrom": 0.205, "dopants": {"Ag": {"effective_coordination_number": 2.87, "oxygen_bond_angstrom": 2.251, "share_of_its_oxygens_on_Si": 0.64, "share_of_its_oxygens_on_Hf": 0.5}, "Sr": {"effective_coordination_number": 5.62, "oxygen_bond_angstrom": 2.608, "share_of_its_oxygens_on_Si": 0.09, "share_of_its_oxygens_on_Hf": 0.91}}, "Si_O_Si_bridges": 46, "oxygens_on_one_Si": 5, "O_O_bonds": 0}, "structure_from_the_learned_potentials": {"cell_angstrom": [10.5, 10.5, 29.0], "elements": "O O O Si O O Si Si O O O O O O Si O O Si Si O O O Si O O Si Si Si Si O O O Si Si O O O O O O O O O Si O Si O O O O O O Si Si Si O Si O Si O Si O O Si O Si Si O O O O O O O Hf O O O Hf O O O Hf O O O O Hf Hf Hf O Hf Hf Hf O Hf Hf O Hf O Hf Hf O O O Hf Hf O O O O O Hf O O O Hf O O O Hf Hf O Hf O Hf Hf O O O O O O O O O Hf O O O O O O O O Sr Ag Ag O O O Sr Ag O Ag Ag Ag", "tags": "0010101110110011100001100000111101010111100011001100110001111111000011002121222112111212221121211121112122122111121222122221211111122211222212121111111111111", "positions_angstrom": [[1.993, 1.491, 9.067], [4.124, 2.274, 7.67], [2.575, 9.503, 14.853], [9.264, 4.665, 6.146], [8.679, 8.817, 10.14], [5.684, 2.677, 5.638], [4.713, 9.811, 9.738], [3.803, 4.033, 11.345], [8.256, 0.827, 10.551], [8.797, 4.752, 7.7], [7.353, 8.359, 12.389], [0.995, 5.743, 9.89], [2.145, 7.383, 8.13], [10.11, 0.345, 8.822], [6.468, 5.378, 10.715], [9.952, 8.447, 12.653], [3.562, 3.64, 9.804], [0.971, 0.713, 8.059], [4.201, 2.12, 6.064], [4.209, 0.537, 5.702], [8.827, 8.846, 6.155], [4.269, 2.738, 12.153], [8.712, 10.281, 9.402], [0.707, 1.694, 6.776], [6.186, 9.282, 6.135], [2.077, 8.446, 6.897], [9.853, 7.606, 6.465], [4.667, 9.713, 6.523], [4.785, 1.213, 11.956], [4.018, 0.251, 12.992], [6.733, 6.908, 10.315], [7.573, 4.856, 11.774], [0.854, 7.152, 9.094], [8.886, 3.91, 11.512], [7.365, 2.613, 7.769], [4.943, 5.217, 11.267], [4.688, 10.034, 8.111], [4.501, 0.792, 10.423], [1.392, 6.86, 12.276], [0.787, 8.303, 10.252], [1.76, 9.606, 12.376], [10.065, 7.369, 8.091], [2.804, 2.816, 5.491], [7.881, 3.848, 8.687], [6.223, 9.457, 10.248], [7.965, 1.162, 12.107], [1.689, 9.894, 7.502], [1.978, 3.761, 7.768], [10.238, 4.691, 11.942], [6.576, 4.563, 9.318], [3.549, 8.567, 6.222], [7.71, 10.076, 8.158], [2.469, 10.496, 13.58], [1.097, 5.467, 11.51], [2.926, 2.761, 8.637], [8.186, 3.61, 5.472], [1.425, 3.113, 6.383], [3.792, 8.688, 10.39], [8.577, 8.955, 13.315], [8.538, 0.081, 13.152], [7.254, 8.364, 10.774], [8.701, 2.585, 12.413], [6.365, 1.299, 12.33], [0.867, 8.369, 11.887], [9.304, 6.249, 5.729], [7.235, 2.443, 6.147], [7.643, 9.903, 6.548], [7.726, 0.898, 5.856], [8.865, 3.51, 9.938], [2.375, 4.55, 11.881], [0.268, 4.088, 5.812], [0.856, 7.983, 5.914], [8.226, 4.78, 23.475], [1.798, 1.368, 13.995], [1.682, 3.028, 23.099], [4.195, 1.543, 19.846], [8.224, 1.281, 23.471], [0.21, 10.029, 21.714], [9.597, 8.278, 22.0], [6.814, 0.37, 18.69], [4.887, 7.548, 17.338], [0.208, 3.03, 21.712], [5.332, 6.291, 18.929], [1.19, 2.324, 18.89], [9.69, 4.856, 19.897], [2.933, 10.035, 21.516], [5.632, 8.163, 19.878], [1.682, 10.028, 23.101], [1.683, 6.527, 23.095], [6.933, 6.528, 23.103], [4.359, 4.817, 19.869], [9.857, 2.907, 19.35], [4.349, 8.28, 21.998], [7.274, 9.279, 19.682], [2.977, 8.28, 23.467], [6.782, 8.198, 16.092], [8.88, 6.522, 19.066], [7.154, 5.466, 18.737], [6.929, 3.028, 23.1], [2.852, 6.495, 15.825], [4.809, 1.065, 18.073], [3.216, 8.517, 16.457], [0.534, 1.279, 23.527], [1.029, 4.206, 15.858], [2.977, 4.778, 23.466], [9.596, 1.278, 22.0], [7.002, 4.203, 17.008], [5.785, 8.282, 23.528], [5.458, 3.027, 21.71], [1.555, 8.045, 17.446], [9.532, 1.104, 19.965], [9.293, 8.372, 19.867], [4.775, 5.921, 15.51], [2.935, 6.53, 21.512], [3.504, 2.508, 17.529], [5.461, 6.53, 21.713], [4.344, 1.278, 22.0], [0.536, 4.781, 23.525], [8.377, 8.446, 14.814], [8.184, 10.029, 21.516], [6.932, 10.029, 23.1], [9.594, 4.779, 22.0], [8.227, 8.278, 23.473], [1.302, 5.829, 16.998], [0.536, 8.276, 23.526], [2.973, 3.333, 19.241], [7.848, 1.174, 16.868], [5.111, 7.879, 14.864], [3.424, 10.218, 17.518], [9.872, 6.294, 17.43], [7.598, 8.068, 18.006], [8.183, 6.529, 21.517], [0.211, 6.528, 21.706], [5.784, 4.778, 23.524], [4.499, 4.708, 14.026], [9.718, 0.5, 17.022], [4.348, 4.778, 21.996], [5.783, 1.278, 23.526], [2.93, 3.024, 21.512], [2.975, 1.28, 23.475], [6.892, 5.988, 15.855], [8.18, 3.032, 21.516], [2.021, 4.966, 18.535], [5.463, 10.03, 21.707], [6.126, 2.411, 17.307], [1.46, 1.65, 16.398], [9.66, 3.63, 15.181], [6.11, 3.377, 14.272], [5.068, 4.918, 17.283], [6.651, 10.204, 16.173], [7.774, 2.751, 15.447], [0.9, 10.086, 19.265], [3.956, 6.677, 9.529], [8.593, 3.084, 17.87], [4.487, 8.213, 12.685], [10.08, 8.818, 16.517], [2.578, 3.596, 14.311]]}, "structure_after_r2SCAN": {"cell_angstrom": [10.5, 10.5, 29.0], "elements": "O O O Si O O Si Si O O O O O O Si O O Si Si O O O Si O O Si Si Si Si O O O Si Si O O O O O O O O O Si O Si O O O O O O Si Si Si O Si O Si O Si O O Si O Si Si O O O O O O O Hf O O O Hf O O O Hf O O O O Hf Hf Hf O Hf Hf Hf O Hf Hf O Hf O Hf Hf O O O Hf Hf O O O O O Hf O O O Hf O O O Hf Hf O Hf O Hf Hf O O O O O O O O O Hf O O O O O O O O Sr Ag Ag O O O Sr Ag O Ag Ag Ag", "tags": "0010101110110011100001100000111101010111100011001100110001111111000011002121222112111212221121211121112122122111121222122221211111122211222212121111111111111", "positions_angstrom": [[1.993, 1.491, 9.067], [4.124, 2.274, 7.67], [2.317, 9.531, 14.817], [9.264, 4.665, 6.146], [8.702, 8.77, 10.087], [5.684, 2.677, 5.638], [4.691, 9.623, 9.694], [3.755, 4.066, 11.544], [8.275, 0.752, 10.573], [8.797, 4.752, 7.7], [7.359, 8.291, 12.303], [0.894, 5.722, 9.842], [2.145, 7.383, 8.13], [10.11, 0.345, 8.822], [6.402, 5.35, 10.642], [9.96, 8.441, 12.676], [3.531, 3.625, 9.857], [0.971, 0.713, 8.059], [4.201, 2.12, 6.064], [4.209, 0.537, 5.702], [8.827, 8.846, 6.155], [4.28, 2.595, 12.009], [8.726, 10.25, 9.396], [0.707, 1.694, 6.776], [6.186, 9.282, 6.135], [2.077, 8.446, 6.897], [9.853, 7.606, 6.465], [4.667, 9.713, 6.523], [4.715, 1.055, 11.924], [3.972, 0.199, 13.071], [6.83, 6.834, 10.225], [7.414, 4.734, 11.748], [0.854, 7.152, 9.094], [8.769, 3.85, 11.518], [7.365, 2.613, 7.769], [4.869, 5.266, 11.115], [4.688, 10.034, 8.111], [4.338, 0.516, 10.46], [1.319, 6.758, 12.235], [0.78, 8.287, 10.243], [1.836, 9.471, 12.275], [10.065, 7.369, 8.091], [2.804, 2.816, 5.491], [7.881, 3.848, 8.687], [6.224, 9.37, 10.18], [7.914, 1.064, 12.115], [1.689, 9.894, 7.502], [1.978, 3.761, 7.768], [10.069, 4.714, 11.92], [6.546, 4.546, 9.244], [3.549, 8.567, 6.222], [7.71, 10.076, 8.158], [2.386, 10.444, 13.485], [0.974, 5.382, 11.448], [2.926, 2.761, 8.637], [8.186, 3.61, 5.472], [1.425, 3.113, 6.383], [3.86, 8.352, 10.178], [8.53, 8.863, 13.288], [8.476, 0.002, 13.196], [7.276, 8.298, 10.698], [8.609, 2.513, 12.41], [6.308, 1.112, 12.25], [0.847, 8.286, 11.871], [9.304, 6.249, 5.729], [7.235, 2.443, 6.147], [7.643, 9.903, 6.548], [7.726, 0.898, 5.856], [8.82, 3.462, 9.943], [2.149, 4.354, 11.747], [0.268, 4.088, 5.812], [0.856, 7.983, 5.914], [7.754, 4.463, 23.155], [1.61, 1.302, 13.724], [1.21, 2.71, 22.779], [3.705, 1.266, 19.544], [7.752, 0.964, 23.151], [-0.262, 9.711, 21.394], [9.125, 7.96, 21.681], [6.349, 0.099, 18.295], [4.531, 7.28, 16.915], [-0.264, 2.712, 21.392], [4.834, 5.99, 18.563], [0.663, 2.128, 18.578], [9.187, 4.536, 19.58], [2.461, 9.718, 21.196], [5.268, 7.829, 19.502], [1.21, 9.711, 22.782], [1.211, 6.21, 22.775], [6.461, 6.21, 22.783], [3.927, 4.484, 19.527], [9.286, 2.577, 19.051], [3.876, 7.963, 21.678], [6.871, 9.011, 19.31], [2.505, 7.963, 23.148], [6.451, 7.924, 15.748], [8.414, 6.217, 18.771], [6.656, 5.23, 18.364], [6.457, 2.71, 22.78], [2.444, 6.304, 15.476], [4.326, 0.796, 17.788], [2.824, 8.274, 16.247], [0.062, 0.962, 23.208], [0.598, 4.013, 15.541], [2.505, 4.46, 23.146], [9.124, 0.961, 21.68], [6.483, 3.932, 16.667], [5.313, 7.965, 23.208], [4.986, 2.71, 21.39], [1.177, 7.755, 17.222], [9.103, 0.746, 19.639], [8.825, 8.047, 19.56], [4.348, 5.728, 15.057], [2.463, 6.212, 21.192], [2.962, 2.173, 17.223], [4.989, 6.213, 21.393], [3.872, 0.96, 21.68], [0.064, 4.464, 23.205], [8.222, 8.231, 14.721], [7.712, 9.711, 21.197], [6.46, 9.711, 22.78], [9.122, 4.461, 21.68], [7.755, 7.961, 23.153], [0.883, 5.619, 16.699], [0.064, 7.958, 23.206], [2.476, 3.057, 18.926], [7.306, 0.935, 16.467], [4.781, 7.608, 14.442], [3.027, 9.804, 17.527], [9.463, 6.009, 17.167], [7.228, 7.84, 17.629], [7.711, 6.211, 21.197], [-0.261, 6.21, 21.386], [5.312, 4.461, 23.205], [4.04, 4.637, 13.327], [9.188, 0.39, 16.539], [3.876, 4.461, 21.676], [5.31, 0.96, 23.206], [2.458, 2.707, 21.193], [2.503, 0.963, 23.156], [6.444, 5.693, 15.449], [7.708, 2.715, 21.196], [1.639, 4.745, 18.199], [4.991, 9.712, 21.387], [5.568, 2.138, 16.869], [0.879, 1.478, 16.056], [9.164, 3.564, 14.969], [5.65, 3.233, 13.918], [4.559, 4.694, 16.852], [6.21, 9.9, 15.737], [7.279, 2.635, 15.123], [0.84, 9.899, 19.153], [3.927, 6.29, 9.187], [8.002, 2.774, 17.592], [4.293, 7.988, 12.348], [9.794, 8.775, 16.56], [2.267, 3.463, 14.163]]}, "run_times": ["melt and quench of 2 cells with the learned potential PET-MAD, 64 runs (157 atoms): 2,708 to 5,599 s each on 4 vCPUs (AMD EPYC, Intel Xeon).", "r²SCAN relaxation, 125 runs (157 atoms): 108 to 845 s each on 16 vCPUs (AMD EPYC, Intel Xeon).", "HSE06 single point, 4 runs (157 atoms): 424 to 968 s each on 16 vCPUs (AMD EPYC, Intel Xeon)."]}